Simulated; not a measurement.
{"formula": "Ba2Eu3Cu2Mn2O12", "space_group": "I4/mmm", "property": "a calculation that gave no result", "of": {"calculation": "the analysis of the Fermi level", "settings": {"has_empty_d": true}}, "method": {"name": "the analysis of the Fermi level, for the crystal as relaxed in r²SCAN+U (U = 3 eV on Cu and 1.7 eV on Mn)", "program": "dft"}, "notes": ["The remaining notes are on the crystal's structure and ground state.", "r²SCAN can make the volume of a compound of divalent Eu 5% too small. It also binds trivalent Eu too weakly, by about 0.6 eV for each Eu atom beyond its usual error, in our test against measurement.", "r²SCAN+U can choose the wrong magnetic order, or give one to a crystal that really has none."], "caution": "The crystal's structure or ground state is in some doubt; see the notes after the results.", "structure": {"cell": {"a": 3.866, "c": 35.562}, "sites": [["Ba", "4e", 0, 0, 0.1036], ["Eu", "2a", 0, 0, 0], ["Eu", "4e", 0, 0, 0.2121], ["Cu", "4e", 0, 0, 0.4522], ["Mn", "4e", 0, 0, 0.3343], ["O", "4e", 0, 0, 0.2772], ["O", "4e", 0, 0, 0.3855], ["O", "8g", 0, 0.5, 0.0417], ["O", "8g", 0, 0.5, 0.17]], "relaxed_in": "r²SCAN+U (U = 3 eV on Cu and 1.7 eV on Mn)", "starting_structure": "a measured one from the Crystallography Open Database"}, "ground_state": {"method": "r²SCAN+U", "program": "dft", "energy_above_hull_meV_per_atom": 10, "magnetic_order": "antiferromagnetic"}, "notes_on_the_results": {"notes": ["The DFT code has no result, since this run didn't finish.", "The remaining notes are on the crystal's structure and ground state.", "Its Eu has a moment of about 6 μB, which marks it as trivalent, or nearly so. The real trivalent ion has no moment in its ground state, since its orbital moment, which is left out here, cancels its spin. r²SCAN+U also puts its one empty majority-spin 4f level at or just above the Fermi level, which closes any real gap or makes it far too narrow.", "In its magnetic order, a distortion strains the crystal by up to 0.3% and shifts atoms by up to 0.02 Å, which is averaged out in the structure that is given.", "r²SCAN puts europium's filled 4f states too high, which often closes a gap. In that functional the crystal's electrons nearly fill whole bands, so the real one may well be a semiconductor."]}, "run_times": {"this_calculation": ["r²SCAN+U single point with density of states, with its SCF unconverged (42 atoms, 405 k-points, 2,601-point k-mesh for the density of states, spin-polarised): 14 min on 32 vCPUs (AMD EPYC).", "r²SCAN+U single point with density of states (42 atoms, 405 k-points, 2,601-point k-mesh for the density of states, spin-polarised): 1.8 h on 32 vCPUs (AMD EPYC).", "r²SCAN+U single point with density of states, out of memory (42 atoms, 1,372 k-points, 2,601-point k-mesh for the density of states, spin-polarised): 36 s on 32 vCPUs (AMD EPYC).", "Together these used 65 vCPU-hours."]}}